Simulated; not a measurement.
{"series": "Ions by the loss of H from MoH2X2, in the gas", "what_changes": "the ligand X", "about": "These values are gathered from the members' own records, and the series may have further members that aren't given here. A pair of members is compared in the methods that have both. The methods disagree on it if two put it in opposite orders, each by more than any stated margin, and it's otherwise too close to tell if one is within that margin. Signs are counted likewise. A percentage is null where the mean size is within the margin. Agreement between methods doesn't show that they're right.", "quantities": [{"quantity": "the threshold at 0 K of dissociative attachment, with the electron on what is lost, in eV", "methods_and_checks": ["A threshold is the least energy that an electron has to bring for the parts at rest, with no barrier or resonance calculated, and a negative one means that the step gives out energy. Single points in PySCF, in a triple-zeta basis with diffuse functions (quadruple zeta for CCSD(T)), on ωB97X-D3(BJ) structures, with a shared spin–orbit shift and, unless the value is vertical, zero-point energy. A member may never have been made. Each ion has the lowest form that any start reached. Other isomers weren't searched for, and may lie lower. Thresholds of attachment aren't checked against measurements."], "members": [{"member": "e⁻ + MoCp2H2 → MoCp2H + H⁻ (X = Cp)", "ωB97M-V": 2.01, "PBE0-D3(BJ)": 2.12, "r²SCAN-D4": 2.09, "B2GP-PLYP-D3(BJ)": 2.38}, {"member": "e⁻ + Mo(EtCp)2H2 → Mo(EtCp)2H + H⁻ (X = EtCp, ethylcyclopentadienyl)", "ωB97M-V": 2.0, "PBE0-D3(BJ)": 2.11, "r²SCAN-D4": 2.09, "B2GP-PLYP-D3(BJ)": 2.38}, {"member": "e⁻ + Mo(iPrCp)2H2 → Mo(iPrCp)2H + H⁻ (X = iPrCp, isopropylcyclopentadienyl)", "ωB97M-V": 2.01, "PBE0-D3(BJ)": 2.12, "r²SCAN-D4": 2.11, "B2GP-PLYP-D3(BJ)": 2.39}, {"member": "e⁻ + MoH2F2 → MoHF2 + H⁻ (X = F)", "note": "The singlet of MoH2F2 lies too close to its triplet to be sure of its spin.", "ωB97M-V": 1.82, "PBE0-D3(BJ)": 1.91, "r²SCAN-D4": 1.97, "B2GP-PLYP-D3(BJ)": 2.01, "CCSD(T)": 1.84}, {"member": "e⁻ + MoH2Cl2 → MoHCl2 + H⁻ (X = Cl)", "ωB97M-V": 1.71, "PBE0-D3(BJ)": 1.82, "r²SCAN-D4": 1.89, "B2GP-PLYP-D3(BJ)": 1.95, "CCSD(T)": 1.77}], "agreement": {"margin": 0.05, "all methods": {"on_each_member's_sign": {"agree": 5, "disagree": 0}, "on_each_pair's_order": {"agree": 7, "disagree": 0, "too_close_to_tell": 3}}, "PBE0-D3(BJ) against ωB97M-V": {"on_each_member's_sign": {"agree": 5, "disagree": 0}, "on_each_pair's_order": {"agree": 7, "disagree": 0, "too_close_to_tell": 3}, "mean_difference": 0.106, "mean_absolute_difference_as_percent_of_the_mean_size": 5.5, "mean_absolute_difference_in_changes_between_members_as_percent_of_their_mean_size": 5.1}, "r²SCAN-D4 against ωB97M-V": {"on_each_member's_sign": {"agree": 5, "disagree": 0}, "on_each_pair's_order": {"agree": 7, "disagree": 0, "too_close_to_tell": 3}, "mean_difference": 0.12, "mean_absolute_difference_as_percent_of_the_mean_size": 6.3, "mean_absolute_difference_in_changes_between_members_as_percent_of_their_mean_size": 32.9}, "B2GP-PLYP-D3(BJ) against ωB97M-V": {"on_each_member's_sign": {"agree": 5, "disagree": 0}, "on_each_pair's_order": {"agree": 7, "disagree": 0, "too_close_to_tell": 3}, "mean_difference": 0.312, "mean_absolute_difference_as_percent_of_the_mean_size": 16.3, "mean_absolute_difference_in_changes_between_members_as_percent_of_their_mean_size": 65.8}, "CCSD(T) against ωB97M-V": {"on_each_member's_sign": {"agree": 2, "disagree": 0}, "on_each_pair's_order": {"agree": 1, "disagree": 0}, "mean_difference": 0.04, "mean_absolute_difference_as_percent_of_the_mean_size": 2.3, "mean_absolute_difference_in_changes_between_members_as_percent_of_their_mean_size": 36.4}}}, {"quantity": "the threshold at 0 K of dissociative ionisation, in eV", "methods_and_checks": ["A threshold is the least energy that an electron has to bring for the parts at rest, with no barrier or resonance calculated, and a negative one means that the step gives out energy. Single points in PySCF, in a triple-zeta basis with diffuse functions (quadruple zeta for CCSD(T)), on ωB97X-D3(BJ) structures, with a shared spin–orbit shift and, unless the value is vertical, zero-point energy. A member may never have been made. Each ion has the lowest form that any start reached. Other isomers weren't searched for, and may lie lower. The check that follows covers only the members that are marked as within it. On 16 measured thresholds of dissociative ionisation (of halomethanes, three hydrides and three carbonyls), ωB97M-V is off by a mean of 0.25 eV (2.1%), which passes the limit of 3% that was set beforehand, as do its trends."], "members": [{"member": "e⁻ + MoCp2H2 → MoCp2H⁺ + H + 2 e⁻ (X = Cp)", "ωB97M-V": 8.79, "PBE0-D3(BJ)": 8.69, "r²SCAN-D4": 8.78, "B2GP-PLYP-D3(BJ)": 8.97}, {"member": "e⁻ + Mo(EtCp)2H2 → Mo(EtCp)2H⁺ + H + 2 e⁻ (X = EtCp, ethylcyclopentadienyl)", "note": "The methods disagree on the spin of Mo(EtCp)2H⁺: the singlet is lower in B2GP-PLYP-D3(BJ), by up to 0.21 eV. The relaxed Mo(EtCp)2H⁺ is taken as the triplet in every method.", "ωB97M-V": 8.58, "PBE0-D3(BJ)": 8.45, "r²SCAN-D4": 8.54, "B2GP-PLYP-D3(BJ)": 8.75}, {"member": "e⁻ + Mo(iPrCp)2H2 → Mo(iPrCp)2H⁺ (rearranged) + H + 2 e⁻ (X = iPrCp, isopropylcyclopentadienyl)", "note": "Mo(iPrCp)2H⁺ has 1 new Mo–H contact at a bonding distance (2.02 Å). So this value isn't comparable with an intact ion's. The triplet of Mo(iPrCp)2H⁺ lies too close to its singlet to be sure of its spin.", "ωB97M-V": 8.58, "PBE0-D3(BJ)": 8.47, "r²SCAN-D4": 8.55, "B2GP-PLYP-D3(BJ)": 8.51}, {"member": "e⁻ + MoH2F2 → MoHF2⁺ + H + 2 e⁻ (X = F)", "note": "The singlet of MoH2F2 lies too close to its triplet to be sure of its spin.", "ωB97M-V": 11.61, "PBE0-D3(BJ)": 11.54, "r²SCAN-D4": 11.55, "B2GP-PLYP-D3(BJ)": 11.5, "CCSD(T)": 11.56}, {"member": "e⁻ + MoH2Cl2 → MoHCl2⁺ + H + 2 e⁻ (X = Cl)", "ωB97M-V": 11.31, "PBE0-D3(BJ)": 11.18, "r²SCAN-D4": 11.21, "B2GP-PLYP-D3(BJ)": 11.13, "CCSD(T)": 11.23}], "agreement": {"margin": 0.05, "all methods": {"on_each_member's_sign": {"agree": 5, "disagree": 0}, "on_each_pair's_order": {"agree": 9, "disagree": 0, "too_close_to_tell": 1}}, "PBE0-D3(BJ) against ωB97M-V": {"on_each_member's_sign": {"agree": 5, "disagree": 0}, "on_each_pair's_order": {"agree": 9, "disagree": 0, "too_close_to_tell": 1}, "mean_difference": -0.108, "mean_absolute_difference_as_percent_of_the_mean_size": 1.1, "mean_absolute_difference_in_changes_between_members_as_percent_of_their_mean_size": 1.7}, "r²SCAN-D4 against ωB97M-V": {"on_each_member's_sign": {"agree": 5, "disagree": 0}, "on_each_pair's_order": {"agree": 9, "disagree": 0, "too_close_to_tell": 1}, "mean_difference": -0.048, "mean_absolute_difference_as_percent_of_the_mean_size": 0.5, "mean_absolute_difference_in_changes_between_members_as_percent_of_their_mean_size": 2.4}, "B2GP-PLYP-D3(BJ) against ωB97M-V": {"on_each_member's_sign": {"agree": 5, "disagree": 0}, "on_each_pair's_order": {"agree": 9, "disagree": 0, "too_close_to_tell": 1}, "mean_difference": -0.002, "mean_absolute_difference_as_percent_of_the_mean_size": 1.5, "mean_absolute_difference_in_changes_between_members_as_percent_of_their_mean_size": 11.4}, "CCSD(T) against ωB97M-V": {"on_each_member's_sign": {"agree": 2, "disagree": 0}, "on_each_pair's_order": {"agree": 1, "disagree": 0}, "mean_difference": -0.065, "mean_absolute_difference_as_percent_of_the_mean_size": 0.6, "mean_absolute_difference_in_changes_between_members_as_percent_of_their_mean_size": 10.0}}}, {"quantity": "the threshold at 0 K of dissociative attachment, with the electron on what remains, in eV", "methods_and_checks": ["A threshold is the least energy that an electron has to bring for the parts at rest, with no barrier or resonance calculated, and a negative one means that the step gives out energy. Single points in PySCF, in a triple-zeta basis with diffuse functions (quadruple zeta for CCSD(T)), on ωB97X-D3(BJ) structures, with a shared spin–orbit shift and, unless the value is vertical, zero-point energy. A member may never have been made. Each ion has the lowest form that any start reached. Other isomers weren't searched for, and may lie lower. Thresholds of attachment aren't checked against measurements."], "members": [{"member": "e⁻ + MoCp2H2 → MoCp2H⁻ + H (X = Cp)", "ωB97M-V": 2.19, "PBE0-D3(BJ)": 2.14, "r²SCAN-D4": 2.16, "B2GP-PLYP-D3(BJ)": 2.07}, {"member": "e⁻ + Mo(EtCp)2H2 → Mo(EtCp)2H⁻ + H (X = EtCp, ethylcyclopentadienyl)", "ωB97M-V": 2.15, "PBE0-D3(BJ)": 2.09, "r²SCAN-D4": 2.11, "B2GP-PLYP-D3(BJ)": 2.04}, {"member": "e⁻ + Mo(iPrCp)2H2 → Mo(iPrCp)2H⁻ + H (X = iPrCp, isopropylcyclopentadienyl)", "ωB97M-V": 2.09, "PBE0-D3(BJ)": 2.03, "r²SCAN-D4": 2.04, "B2GP-PLYP-D3(BJ)": 1.96}, {"member": "e⁻ + MoH2F2 → MoHF2⁻ + H (X = F)", "note": "The singlet of MoH2F2 lies too close to its triplet to be sure of its spin.", "ωB97M-V": 1.25, "PBE0-D3(BJ)": 1.17, "r²SCAN-D4": 1.35, "B2GP-PLYP-D3(BJ)": 1.19, "CCSD(T)": 1.16}, {"member": "e⁻ + MoH2Cl2 → MoHCl2⁻ + H (X = Cl)", "ωB97M-V": 0.01, "PBE0-D3(BJ)": 0.01, "r²SCAN-D4": 0.23, "B2GP-PLYP-D3(BJ)": 0.07, "CCSD(T)": 0.01}], "agreement": {"margin": 0.05, "all methods": {"on_each_member's_sign": {"agree": 4, "disagree": 0, "too_close_to_tell": 1}, "on_each_pair's_order": {"agree": 9, "disagree": 0, "too_close_to_tell": 1}}, "PBE0-D3(BJ) against ωB97M-V": {"on_each_member's_sign": {"agree": 4, "disagree": 0, "too_close_to_tell": 1}, "on_each_pair's_order": {"agree": 9, "disagree": 0, "too_close_to_tell": 1}, "mean_difference": -0.05, "mean_absolute_difference_as_percent_of_the_mean_size": 3.3, "mean_absolute_difference_in_changes_between_members_as_percent_of_their_mean_size": 3.2}, "r²SCAN-D4 against ωB97M-V": {"on_each_member's_sign": {"agree": 4, "disagree": 0, "too_close_to_tell": 1}, "on_each_pair's_order": {"agree": 9, "disagree": 0, "too_close_to_tell": 1}, "mean_difference": 0.04, "mean_absolute_difference_as_percent_of_the_mean_size": 5.7, "mean_absolute_difference_in_changes_between_members_as_percent_of_their_mean_size": 12.9}, "B2GP-PLYP-D3(BJ) against ωB97M-V": {"on_each_member's_sign": {"agree": 4, "disagree": 0, "too_close_to_tell": 1}, "on_each_pair's_order": {"agree": 9, "disagree": 0, "too_close_to_tell": 1}, "mean_difference": -0.072, "mean_absolute_difference_as_percent_of_the_mean_size": 6.2, "mean_absolute_difference_in_changes_between_members_as_percent_of_their_mean_size": 8.4}, "CCSD(T) against ωB97M-V": {"on_each_member's_sign": {"agree": 1, "disagree": 0, "too_close_to_tell": 1}, "on_each_pair's_order": {"agree": 1, "disagree": 0}, "mean_difference": -0.045, "mean_absolute_difference_as_percent_of_the_mean_size": 7.1, "mean_absolute_difference_in_changes_between_members_as_percent_of_their_mean_size": 7.3}}}]}